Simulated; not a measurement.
{"formula": "SiAs", "space_group": "C2/m", "property": "Seebeck coefficient against doping and temperature", "of": {"carriers": "electrons"}, "method": {"name": "Boltzmann equation at a constant relaxation time, on r²SCAN's bands with spin–orbit coupling and without rVV10", "program": "The DFT code and BoltzTraP2 26.3.1", "known_error": "In our only tests with gaps over 1 eV in r²SCAN, on three oxides and TiCoSb, whose gaps reach 2.2 eV, it fell short of all 14 measured coefficients, typically by a third. Our checks add no k-points between the lines that a note describes, so a value can occasionally be off by several times what they show, above all where many bands cross near an edge, as in a supercell."}, "notes": ["Each mass is that of one parabolic band with as many electrons and the same conductivity or Seebeck coefficient.", "The values without an axis are for grains of all orientations side by side. In so low a symmetry the axes are the conductivity's principal ones, which are found anew at each doping and temperature.", "While one sign of carrier conducts, the coefficient depends on how the relaxation time changes with energy, and not on its length. The second set of values has scattering in proportion to the density of states, which in doped crystals missed measurements by more, nearly always falling short, and sometimes had the wrong sign.", "Doping only moves the Fermi level in the static crystal's bands, which is crude at 10²¹ per cm³. Phonon drag and polarons are left out, and whether the crystal can be so doped or so heated isn't calculated.", "The remaining notes are on the crystal's structure and ground state.", "The gap in r²SCAN+rVV10 is typically 20 to 30% too narrow, by our tests."], "caution": "Some of these results are doubtful; see the notes after them.", "structure": {"cell": {"a": 16.235, "b": 3.67, "c": 9.63, "beta": 107.04}, "sites": [["Si", "4i", 0.0665, 0, 0.0901], ["Si", "4i", 0.2629, 0, 0.7063], ["Si", "4i", 0.368, 0, 0.5853], ["As", "4i", 0.0383, 0, 0.322], ["As", "4i", 0.3342, 0, 0.3282], ["As", "4i", 0.3496, 0, 0.9524]], "relaxed_in": "r²SCAN+rVV10", "starting_structure": "a calculated one from the Open Quantum Materials Database"}, "values": {"net_doping_per_cm3": [1e+18, 1e+19, 1e+20, 1e+21], "seebeck_coefficient_microvolt_per_K": {"300 K": [-478, -285, -135, -66], "600 K": [-621, -425, -246, -112], "900 K": [-692, -504, -313, -148]}, "seebeck_coefficient_with_scattering_by_density_of_states_microvolt_per_K": {"300 K": [-416, -221, -59, -14], "600 K": [-511, -315, -134, -41], "900 K": [-572, -387, -199, -71]}, "seebeck_coefficient_by_axis_microvolt_per_K": {"best conducting": {"300 K": [-469, -275, -123, -76], "600 K": [-597, -401, -222, -126], "900 K": [-721, -531, -338, -160]}, "second": {"300 K": [-478, -286, -150, -53], "600 K": [-648, -452, -275, -97], "900 K": [-673, -480, -290, -132]}, "third": {"300 K": [-502, -307, -140, -61], "600 K": [-622, -425, -239, -108], "900 K": [-668, -496, -304, -141]}}, "conductivity_over_relaxation_time_1e18_per_ohm_m_s": {"300 K": [0.069, 0.69, 6.7, 60], "600 K": [0.065, 0.64, 6.3, 55], "900 K": [0.059, 0.58, 5.7, 51]}, "conductivity_over_relaxation_time_by_axis_1e18_per_ohm_m_s": {"best conducting": {"300 K": [0.1, 1.0, 9.3, 85], "600 K": [0.084, 0.84, 7.9, 79], "900 K": [0.074, 0.73, 7.3, 74]}, "second": {"300 K": [0.067, 0.67, 6.5, 62], "600 K": [0.071, 0.71, 7.2, 57], "900 K": [0.069, 0.68, 6.5, 51]}, "third": {"300 K": [0.037, 0.38, 4.2, 32], "600 K": [0.039, 0.39, 3.8, 30], "900 K": [0.035, 0.34, 3.4, 28]}}, "undoped_seebeck_coefficient_microvolt_per_K": {"600 K": -278, "900 K": -194}, "undoped_seebeck_coefficient_with_scattering_by_density_of_states_microvolt_per_K": {"600 K": -322, "900 K": 16}, "undoped_seebeck_coefficient_by_axis_microvolt_per_K": {"best conducting": {"600 K": 225, "900 K": 191}, "second": {"600 K": -462, "900 K": -361}, "third": {"600 K": -924, "900 K": -720}}, "undoped_conductivity_over_relaxation_time_1e18_per_ohm_m_s": {"600 K": 0.0001, "900 K": 0.0087}, "undoped_conductivity_over_relaxation_time_by_axis_1e18_per_ohm_m_s": {"best conducting": {"600 K": 0.00013, "900 K": 0.011}, "second": {"600 K": 0.0001, "900 K": 0.0095}, "third": {"600 K": 7.5e-05, "900 K": 0.0053}}, "undoped_carriers_of_each_sign_per_cm3": {"600 K": 980000000000000.0, "900 K": 8.8e+16}, "fermi_level_above_the_conduction_band_bottom_eV": {"300 K": [-0.08, -0.01, 0.08, 0.25], "600 K": [-0.22, -0.1, 0.03, 0.23], "900 K": [-0.4, -0.22, -0.04, 0.2]}, "conductivity_mass_in_electron_masses": {"300 K": [0.41, 0.41, 0.42, 0.47], "600 K": [0.44, 0.44, 0.45, 0.51], "900 K": [0.48, 0.48, 0.49, 0.55]}, "seebeck_mass_in_electron_masses": {"300 K": [0.88, 0.9, 1.1, 2.2], "600 K": [1.3, 1.4, 1.5, 2.1], "900 K": [1.7, 1.7, 1.8, 2.0]}, "highest_power_factor_over_relaxation_time_1e10_W_per_m_K2_s": {"300 K": 26, "600 K": 70, "900 K": 110}, "doping_at_that_power_factor_per_cm3": {"300 K": 1e+21, "600 K": 9e+20, "900 K": 1e+21}, "seebeck_coefficient_at_that_power_factor_microvolt_per_K": {"300 K": -67, "600 K": -121, "900 K": -148}, "with_a_coefficient_of_at_least_100_microvolt_per_K": {"highest_power_factor_over_relaxation_time_1e10_W_per_m_K2_s": {"300 K": 19}, "doping_at_that_power_factor_per_cm3": {"300 K": 3e+20}, "seebeck_coefficient_at_that_power_factor_microvolt_per_K": {"300 K": -101}}, "gap_of_these_bands_eV": 1.2}, "ground_state": {"method": "r²SCAN+rVV10", "program": "dft", "energy_above_hull_meV_per_atom": 0, "magnetic_order": "none"}, "notes_on_the_results": {"notes": ["The undoped crystal's own electrons and holes change the coefficient by 10 μV/K or more up to 10¹⁸ per cm³ at 900 K, and the second set's often at heavier doping and lower temperature too. Those values hang on the gap, and on giving electrons and holes the same relaxation time. r²SCAN usually makes a gap too narrow. HSE06 gives these bands a gap of 1.52 eV.", "The bands have a gap of 1.20 eV, against a gap of 1.20 eV without spin–orbit coupling.", "Within 0.3 eV of their bottom, the conduction bands have minima at a point near k = (0.03, 0.34, −0.5) (2 valleys), at a point near k = (0.01, 0.32, −0.5) (2 valleys, 0.07 eV higher), at the zone-boundary point k = (1, 0, −0.5) (one valley, 0.11 eV higher), at Γ (one valley, 0.14 eV higher) and further off at other points. Here k is in the reciprocal axes of the conventional cell. Valleys with a barrier of under 15 meV between them count as one. Where two bands cross, the interpolation can make the crossing look like a valley.", "The sums count the calculated bands' states within 1.2 eV of the band edges, with BoltzTraP2's limit on the Fermi function's argument (fd._FD_XMAX) set to 60. For the second set, our script finds the mean squared velocity at each energy in bins of 0.005 meV, on up to eight randomly shifted k-meshes.", "BoltzTraP2 interpolated the bands from 1,103 k-points that symmetry leaves distinct, and misses further points near the edges by about 1 meV. The crystal's lattice planes lie up to 9.2 Å apart, so each k-point near a band edge was put on a line of 12 across the zone, at right angles to those planes. As a check, the sums were repeated with lines of half as many, and with a Fourier series that is smoother from one line to the next, each time with other random shifts. That changes the given tables of Seebeck coefficients and conductivities by 5% or less, with a coefficient's size taken as at least 86 μV/K and at most 500.", "The undoped values hang on the gap, and the coefficient above all on the assumption that electrons and holes have the same relaxation time. At 900 K the two sets disagree even in its sign, so the bands alone don't settle it. At 600 and 900 K they hold only for a perfect crystal, since a real one's defects can outnumber so few carriers. At 300 K so few carriers cross the gap that they aren't given.", "The highest power factor is sought among the dopings of 10¹⁷ to 10²¹ per cm³ that give the coefficient the carriers' own sign, and leave the Fermi level within 0.5 eV of the gap. At 900 K it is still rising at one of those limits. At 300 K its coefficient is under 100 μV/K in size, so the carriers' own conduction of heat would leave a poor thermoelectric."]}, "run_times": {"this_property": ["r²SCAN single point, 2 runs (12 atoms): 6 s (36 k-points) and 26 s (144 k-points) on 4 vCPUs (Intel Xeon).", "r²SCAN single point with band energies, 4 runs (12 atoms, 36 k-points): from 7 s (bands at 15 k-points) to 22 s (bands at 90 k-points) on 4 vCPUs, summing to 50 s.", "r²SCAN+SOC single point with band energies (12 atoms, 36 k-points, bands at 43 k-points): 48 s on 4 vCPUs (Intel Xeon 6975P-C).", "r²SCAN+SOC single point with band energies, 4 runs (12 atoms, 36 k-points): from 40 s to 2.2 min (both of those: bands at 198 k-points) on 16 vCPUs (Intel Xeon), summing to 6.5 min.", "r²SCAN+SOC single point with band energies (12 atoms, 36 k-points, bands at 261 k-points): 5 s on one H100 GPU.", "BoltzTraP2, band interpolation and Boltzmann transport, 3 runs (12 atoms, 10 bands): from 12 s (869 irreducible k-points) to 16 s (1,103 irreducible k-points) on 4 vCPUs (AMD EPYC), summing to 40 s.", "BoltzTraP2, band interpolation and search for valleys (12 atoms, 10 bands, 514 irreducible k-points): 3 s on 4 vCPUs (Intel Xeon).", "Together these used 1.9 vCPU-hours and 5 s of an H100."]}}